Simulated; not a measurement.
{"molecule": "NMe2", "what": "The cross section and rate for the ionisation of dimethylaminyl radical by electrons, with its polarisability, in the gas", "formula": "C2H6N", "smiles": "C[N]C", "about": "Each species is calculated as one molecule in vacuum, in its lowest form found. Molecules are chosen to fill series, and some have never been made.", "method": {"structure": "The lowest form found of the neutral, a doublet, from starts that the learned potential OrbMol-v2 proposed. It was relaxed in ωB97X-D3(BJ), in PySCF.", "cross_section": "The binary-encounter-Bethe (BEB) model of Kim and Rudd (Phys. Rev. A 50, 3954), a formula with no fitted constant, on the binding and kinetic energies of Hartree–Fock orbitals from PySCF 2.15.1. Those are in def2-TZVP. The level with the largest share (86%) of the orbital that ωB97X-D3(BJ)'s ion lacks is moved to ωB97M-V's vertical ionisation energy, as is any that lies above that, and the others keep Hartree–Fock's energies, which are often too deep. The rates depend strongly on those levels, so they're rougher than the peak. It's the total over all the ions that a collision gives, but leaves out excitation followed by autoionisation. Orbitals of like energies are listed together.", "on_G₀W₀'s_levels": "The same sum, on ωB97X-D3(BJ)'s orbitals in that basis, with their binding energies from PySCF's G₀W₀ (density-fitted, by analytic continuation), and with no level moved. Each estimates a band of the photoelectron spectrum, without spin–orbit coupling, though beyond about 20 eV a real band often breaks up into satellites. Levels that DFT puts deeper than 40 eV only keep DFT's energies, and are marked so. A level's make-up is Löwdin's, in the free atoms' orbitals. Each spin has levels of its own, which only roughly stand for the ion's multiplets.", "dipole_and_polarisability": "ωB97M-V without its VV10 term, in PySCF, with all electrons in x2c-TZVPPall and diffuse functions. The polarisability is the electronic part alone, from the dipole in small static fields."}, "checks_against_measurements": ["On 13 measured peak cross sections of main-group molecules (etchants, CO2 and halides of Si, Ga, Ge and Sn), BEB on Hartree–Fock's levels is off by a mean of 1.54 Å² (20.6%), and it misses the limits that were set beforehand (20% in values, 50% in their differences, and 85% of those with the right sign). Its mean signed error is -9.8%, and its largest is 3.71 Å². Its differences between related molecules are 38% off, and 10 of the 11 that are clearly not zero have the right sign. On those 13, BEB on G₀W₀'s levels is off by 22.7%, and misses the limits too. On 7 more (alcohols, oxides of nitrogen and C2H2), which are too few to judge, the two are off by 12.5% and 20.6%, or 16.1% and 19.5% with a rough value for SiMe4.", "The rates, and the cross sections away from the peak, aren't checked.", "On 240 measured photoelectron bands up to 20 eV, of 50 small closed-shell molecules with no metal (matched in order), G₀W₀ is off by a mean of 0.24 eV (1.6%) and at most 1.0 eV, which passes the limit of 3% that was set beforehand. On 58 measured first bands of closed shells, many with heavy atoms, G₀W₀ is off by a mean of 0.15 eV (1.3%) and at most 0.5 eV, which passes the limit of 3% that was set beforehand. Radicals' aren't checked.", "On 16 measured polarisabilities (of hydrides, halides, three metallocenes and OsO4), ωB97M-V is off by a mean of 0.31 Å³ (3.6%), which passes the limit of 6% that was set beforehand, as do its trends. It had no case like this one, so this counts as unchecked."], "doubts": ["Some of these results are doubtful; see the notes after them."], "vertical_ionisation_energy_eV": {"ωB97M-V": 9.43, "PBE0-D3(BJ)": 9.43, "r²SCAN-D4": 9.36, "B2GP-PLYP-D3(BJ)": 9.58, "CCSD(T)": 9.65}, "Hartree–Fock_orbitals_[binding_eV,kinetic_eV,electrons]": [[10.7, 44.3, 1], [11.4, 44.2, 1, "moved to the ionisation energy"], [11.7, 44.4, 1], [14.1, 34.0, 2], [14.6, 27.9, 1], [14.9, 27.4, 1], [16.1, 24.7, 1], [16.1, 34.7, 1], [16.6, 36.1, 1], [17.0, 27.6, 2], [17.9, 30.2, 1], [21.6, 40.5, 1], [22.7, 39.4, 1], [26.0, 37.6, 2], [31.3, 44.7, 1], [33.4, 49.9, 1], [306.0, 435.9, 4], [423.4, 602.0, 2]], "BEB_cross_section_Å²": {"10 eV": 0.0346, "12 eV": 0.231, "15 eV": 0.721, "20 eV": 2.21, "30 eV": 4.69, "50 eV": 6.91, "70 eV": 7.47, "100 eV": 7.37, "200 eV": 5.94, "500 eV": 3.52, "1000 eV": 2.14}, "its_peak": {"eV": 79, "Å²": 7.51}, "BEB_rate_coefficient_for_Maxwellian_electrons_m³_per_s": {"kT = 2 eV": {"value": 1.3e-16, "with_the_methods'_highest_and_lowest_ionisation_energies": [1.2e-16, 1.4e-16]}, "kT = 3 eV": {"value": 1.1e-15, "with_the_methods'_highest_and_lowest_ionisation_energies": [1.1e-15, 1.2e-15]}, "kT = 5 eV": {"value": 8.1e-15, "with_the_methods'_highest_and_lowest_ionisation_energies": [7.9e-15, 8.1e-15]}, "kT = 10 eV": {"value": 4.6e-14, "with_the_methods'_highest_and_lowest_ionisation_energies": [4.6e-14, 4.6e-14]}}, "on_G₀W₀'s_levels": {"G₀W₀_levels_[binding_eV,kinetic_eV,electrons,make-up]": [[9.9, 46.1, 2, "68% N 2p"], [10.6, 46.5, 1, "63% N 2p"], [13.5, 34.6, 2, "54% C 2p, 32% H 1s"], [14.0, 28.4, 1, "60% C 2p, 38% H 1s"], [14.3, 28.2, 1, "58% C 2p, 39% H 1s"], [15.3, 35.9, 1, "49% C 2p, 27% N 2p"], [15.5, 25.3, 1, "57% C 2p, 31% H 1s"], [15.6, 36.9, 1, "47% C 2p, 30% N 2p"], [16.0, 27.5, 2, "55% C 2p, 26% H 1s"], [16.4, 28.0, 1, "49% C 2p, 24% H 1s"], [19.8, 41.1, 1, "31% H 1s, 29% C 2p"], [20.4, 40.7, 1, "33% H 1s, 24% C 2p"], [23.2, 38.7, 2, "48% C 2s, 32% H 1s"], [27.5, 46.4, 1, "38% N 2s, 31% C 2s"], [28.4, 49.2, 1, "44% N 2s, 26% C 2s"], [280.0, 435.5, 4, "99% C 1s", "DFT's"], [392.3, 601.5, 2, "100% N 1s", "DFT's"]], "BEB_cross_section_Å²": {"10 eV": 0.00887, "12 eV": 0.291, "15 eV": 0.883, "20 eV": 2.62, "30 eV": 5.35, "50 eV": 7.68, "70 eV": 8.22, "100 eV": 8.05, "200 eV": 6.43, "500 eV": 3.79, "1000 eV": 2.3}, "its_peak": {"eV": 76, "Å²": 8.24}, "BEB_rate_coefficient_for_Maxwellian_electrons_m³_per_s": {"kT = 2 eV": 1.6e-16, "kT = 3 eV": 1.4e-15, "kT = 5 eV": 9.5e-15, "kT = 10 eV": 5.3e-14}, "agreement": "Its first level, at 9.89 eV, is 5% above ωB97M-V's vertical ionisation energy. Its peak is 10% above that on Hartree–Fock's levels, and its rate at kT = 3 eV is 19% above theirs."}, "in_ωB97M-V": {"dipole_moment_D": 1.77, "mean_polarisability_Å³": 5.52}, "atoms_in_ωB97X-D3(BJ)_Å": "C 0.000 0.000 0.000; N -1.236 -0.164 0.713; C -2.369 0.023 -0.151; H 0.066 1.004 -0.446; H 0.850 -0.146 0.668; H 0.073 -0.718 -0.832; H -2.350 -0.696 -0.984; H -2.357 1.027 -0.603; H -3.299 -0.103 0.404", "notes_on_the_results": {"doubts": ["In ωB97M-V, NMe2⁺ at the neutral's structure is a mixture of spins (⟨S²⟩ is 0.16, against 0.00 for a pure singlet), and no energy is corrected for that."]}, "run_times": ["ωB97X-D3(BJ) relaxations of a neutral species, with its vibrations, and its single points in four functionals and with spin–orbit coupling, and its ions at that structure, its Hartree–Fock orbitals and its dipole in small fields, in PySCF (9 atoms): 333 s on 4 vCPUs (AMD EPYC).", "ωB97X-D3(BJ) single points of a neutral and its cation, with the neutral's Hartree–Fock orbitals and G0W0 levels, in PySCF (9 atoms): 31 s on 4 vCPUs (AMD EPYC)."]}